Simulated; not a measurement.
{"formula": "ScInS3", "space_group": "P2_1/m", "property": "Seebeck coefficient against doping and temperature", "of": {"carriers": "electrons"}, "method": {"name": "Boltzmann equation at a constant relaxation time, on r²SCAN's bands with spin–orbit coupling and without rVV10", "program": "The DFT code and BoltzTraP2 26.3.1", "known_error": "In our only tests with gaps over 1 eV in r²SCAN, on three oxides and TiCoSb, whose gaps reach 2.2 eV, it fell short of all 14 measured coefficients, typically by a third. Our checks add no k-points between the lines that a note describes, so a value can occasionally be off by several times what they show, above all where many bands cross near an edge, as in a supercell."}, "notes": ["Each mass is that of one parabolic band with as many electrons and the same conductivity or Seebeck coefficient.", "The values without an axis are for grains of all orientations side by side. In so low a symmetry the axes are the conductivity's principal ones, which are found anew at each doping and temperature.", "While one sign of carrier conducts, the coefficient depends on how the relaxation time changes with energy, and not on its length. The second set of values has scattering in proportion to the density of states, which in doped crystals missed measurements by more, nearly always falling short, and sometimes had the wrong sign.", "The highest power factor is sought among the dopings of 10¹⁷ to 10²¹ per cm³ that give the coefficient the carriers' own sign, and leave the Fermi level within 0.5 eV of the gap.", "Doping only moves the Fermi level in the static crystal's bands, which is crude at 10²¹ per cm³. Phonon drag and polarons are left out, and whether the crystal can be so doped or so heated isn't calculated.", "The remaining notes are on the crystal's structure and ground state.", "The gap in r²SCAN+rVV10 is typically 20 to 30% too narrow, by our tests."], "caution": "The crystal's structure or ground state is in some doubt; see the notes after the results.", "structure": {"cell": {"a": 6.499, "b": 3.853, "c": 9.941, "beta": 99.94}, "sites": [["Sc", "2e", 0.0118, 0.25, 0.1623], ["In", "2e", 0.5109, 0.25, 0.702], ["S", "2e", 0.1509, 0.25, 0.7251], ["S", "2e", 0.3126, 0.25, 0.3809], ["S", "2e", 0.7738, 0.25, 0.9316]], "relaxed_in": "r²SCAN+rVV10", "starting_structure": "a calculated one from the Alexandria database"}, "values": {"net_doping_per_cm3": [1e+18, 1e+19, 1e+20, 1e+21], "seebeck_coefficient_microvolt_per_K": {"300 K": [-589, -393, -209, -74], "600 K": [-695, -497, -302, -129], "900 K": [-745, -547, -350, -162]}, "seebeck_coefficient_with_scattering_by_density_of_states_microvolt_per_K": {"300 K": [-518, -321, -140, -43], "600 K": [-624, -426, -235, -82], "900 K": [-683, -485, -290, -114]}, "seebeck_coefficient_by_axis_microvolt_per_K": {"best conducting": {"300 K": [-590, -393, -209, -73], "600 K": [-695, -497, -302, -130], "900 K": [-747, -548, -352, -164]}, "second": {"300 K": [-599, -403, -220, -80], "600 K": [-706, -508, -312, -133], "900 K": [-752, -553, -356, -164]}, "third": {"300 K": [-555, -358, -171, -38], "600 K": [-643, -445, -250, -79], "900 K": [-694, -495, -299, -116]}}, "conductivity_over_relaxation_time_1e18_per_ohm_m_s": {"300 K": [0.026, 0.26, 2.6, 22], "600 K": [0.023, 0.23, 2.3, 20], "900 K": [0.02, 0.2, 2.0, 18]}, "conductivity_over_relaxation_time_by_axis_1e18_per_ohm_m_s": {"best conducting": {"300 K": [0.044, 0.44, 4.3, 36], "600 K": [0.038, 0.38, 3.8, 34], "900 K": [0.034, 0.34, 3.4, 31]}, "second": {"300 K": [0.027, 0.27, 2.7, 26], "600 K": [0.026, 0.26, 2.6, 24], "900 K": [0.024, 0.24, 2.4, 22]}, "third": {"300 K": [0.0085, 0.084, 0.74, 3.6], "600 K": [0.0052, 0.052, 0.49, 3.0], "900 K": [0.0036, 0.036, 0.34, 2.4]}}, "undoped_seebeck_coefficient_microvolt_per_K": {"900 K": -100}, "undoped_seebeck_coefficient_with_scattering_by_density_of_states_microvolt_per_K": {"900 K": 429}, "undoped_seebeck_coefficient_by_axis_microvolt_per_K": {"best conducting": {"900 K": -705}, "second": {"900 K": -282}, "third": {"900 K": 737}}, "undoped_conductivity_over_relaxation_time_1e18_per_ohm_m_s": {"900 K": 2.5e-05}, "undoped_conductivity_over_relaxation_time_by_axis_1e18_per_ohm_m_s": {"best conducting": {"900 K": 2.6e-05}, "second": {"900 K": 2.5e-05}, "third": {"900 K": 2.4e-05}}, "undoped_carriers_of_each_sign_per_cm3": {"900 K": 650000000000000.0}, "fermi_level_above_the_conduction_band_bottom_eV": {"300 K": [-0.11, -0.05, 0.02, 0.14], "600 K": [-0.28, -0.16, -0.04, 0.12], "900 K": [-0.48, -0.3, -0.12, 0.09]}, "conductivity_mass_in_electron_masses": {"300 K": [1.1, 1.1, 1.1, 1.3], "600 K": [1.2, 1.2, 1.2, 1.4], "900 K": [1.4, 1.4, 1.4, 1.5]}, "seebeck_mass_in_electron_masses": {"300 K": [2.1, 2.1, 2.2, 2.5], "600 K": [2.4, 2.4, 2.4, 2.5], "900 K": [2.3, 2.3, 2.3, 2.3]}, "highest_power_factor_over_relaxation_time_1e10_W_per_m_K2_s": {"300 K": 14, "600 K": 35, "900 K": 48}, "doping_at_that_power_factor_per_cm3": {"300 K": 4e+20, "600 K": 7e+20, "900 K": 9e+20}, "seebeck_coefficient_at_that_power_factor_microvolt_per_K": {"300 K": -122, "600 K": -152, "900 K": -171}, "gap_of_these_bands_eV": 2.05}, "ground_state": {"method": "r²SCAN+rVV10", "program": "dft", "energy_above_hull_meV_per_atom": 77, "magnetic_order": "none"}, "notes_on_the_results": {"notes": ["The bands have a gap of 2.05 eV, against a gap of 2.05 eV without spin–orbit coupling.", "Within 0.3 eV of their bottom, the conduction bands have minima at a point near k = (0.5, 0.44, 0) (2 valleys), at Γ (one valley, 0.07 eV higher) and at Γ (one valley, 0.17 eV higher). Here k is in the reciprocal axes of the conventional cell. Valleys with a barrier of under 15 meV between them count as one. Where two bands cross, the interpolation can make the crossing look like a valley.", "The sums count the calculated bands' states within 1.2 eV of the band edges, with BoltzTraP2's limit on the Fermi function's argument (fd._FD_XMAX) set to 60. For the second set, our script finds the mean squared velocity at each energy in bins of 0.005 meV, on up to eight randomly shifted k-meshes.", "BoltzTraP2 interpolated the bands from 887 k-points that symmetry leaves distinct, and misses further points near the edges by about 1 meV. The crystal's lattice planes lie up to 9.8 Å apart, so each k-point near a band edge was put on a line of 12 across the zone, at right angles to those planes. As a check, the sums were repeated with lines of half as many, and with a Fourier series that is smoother from one line to the next, each time with other random shifts. That changes the given tables of Seebeck coefficients and conductivities by 2% or less, with a coefficient's size taken as at least 86 μV/K and at most 500.", "The undoped values hang on the gap, and the coefficient above all on the assumption that electrons and holes have the same relaxation time. At 900 K the two sets disagree even in its sign, so the bands alone don't settle it. At 900 K they hold only for a perfect crystal, since a real one's defects can outnumber so few carriers. At 300 and 600 K so few carriers cross the gap that they aren't given.", "The remaining notes are on the crystal's structure and ground state.", "Another structure of this formula, one from Alexandria in space group Cmc2_1, lies 24 meV per atom below the crystal."]}, "run_times": {"this_property": ["r²SCAN single point, 2 runs (10 atoms): 7 s (36 k-points) and 16 s (168 k-points) on 4 vCPUs.", "r²SCAN single point with band energies (10 atoms, 36 k-points, bands at 101 k-points): 8 s on 16 vCPUs (AMD EPYC).", "r²SCAN single point with band energies, 2 runs (10 atoms, 36 k-points): 8 s (bands at 28 k-points) and 12 s (bands at 15 k-points) on 4 vCPUs.", "r²SCAN+SOC single point with band energies, 3 runs (10 atoms, 36 k-points): from 17 s (bands at 52 k-points) to 65 s (bands at 169 k-points) on 16 vCPUs, summing to 1.9 min.", "r²SCAN+SOC single point with band energies, 3 runs (10 atoms, 36 k-points): from 62 s (bands at 196 k-points) to 1.8 min (bands at 197 k-points) on 16 vCPUs (Intel Xeon), summing to 4.2 min.", "BoltzTraP2, band interpolation and Boltzmann transport, 3 runs (10 atoms, 12 bands): from 17 s to 23 s (both of those: 887 irreducible k-points) on 4 vCPUs (AMD EPYC), summing to 60 s.", "BoltzTraP2, band interpolation and search for valleys (10 atoms, 12 bands, 304 irreducible k-points): 3 s on 4 vCPUs (AMD EPYC).", "Together these used 1.8 vCPU-hours."]}}